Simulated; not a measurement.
{"formula": "CsLiOsCl6", "space_group": "P312", "property": "effective masses", "method": {"name": "r²SCAN+rVV10 without spin–orbit coupling or phonons, as the bare bands' conductivity masses, averaged over each edge's carriers at 300 K", "program": "The DFT code and BoltzTraP2 26.3.1"}, "notes": ["A carrier's mass is the harmonic mean over directions.", "The distance to the next band is the least at one k-point, among the states within 0.1 eV of the edge.", "A density-of-states mass is that of one band with both spins which would hold as many carriers.", "Spin–orbit coupling on its heavy atoms can change the masses markedly.", "The moments are held in their order, which a real crystal may have lost at 300 K. Another order, even of nearly the same energy, can halve or double a heavy mass.", "Coordinates of k are in the reciprocal axes of the conventional cell.", "The remaining notes are on the crystal's structure and ground state.", "Without a U, the gap in r²SCAN+rVV10 of a compound with moments on an open d shell can be several times too narrow.", "The magnetic orders were compared without spin–orbit coupling, which is strong on Os, and can change which is lowest.", "r²SCAN+rVV10 can choose the wrong magnetic order, or give one to a crystal that really has none."], "caution": "Some of these results are doubtful; see the notes after them.", "structure": {"cell": {"a": 6.304, "c": 7.759}, "sites": [["Cs", "1a", 0, 0, 0], ["Li", "1d", "1/3", "2/3", 0.5], ["Os", "1f", "2/3", "1/3", 0.5], ["Cl", "6l", 0.3751, 0.0212, 0.6748]], "relaxed_in": "r²SCAN+rVV10", "starting_structure": "a calculated one from the Alexandria database"}, "values": {"electron_mass_mₑ": 6.9, "electron_masses_by_direction_mₑ": {"in the ab plane": 6.0, "along c": 9.9}, "electron_density_of_states_mass_mₑ": 6.2, "effective_density_of_conduction_states_at_300_K_per_cm3": 3.9e+20, "conduction_bottom_at": "M", "distance_to_the_next_conduction_band_of_its_spin_eV": 0.01, "distance_to_the_conduction_bottom_of_the_other_spin_eV": 1.93, "hole_mass_mₑ": 11, "hole_masses_by_direction_mₑ": {"in the ab plane": 9.0, "along c": 24}, "hole_density_of_states_mass_mₑ": 7.1, "effective_density_of_valence_states_at_300_K_per_cm3": 4.8e+20, "valence_top_at": "near k = (0.33, 0.33, 0.48)", "distance_to_the_next_valence_band_of_its_spin_eV": 1.8, "distance_to_the_valence_top_of_the_other_spin_eV": 0.51}, "ground_state": {"method": "r²SCAN+rVV10", "program": "dft", "energy_above_hull_meV_per_atom": 70, "magnetic_order": "ferromagnetic", "kind_of_order_is_decided_in_this_method": false}, "notes_on_the_results": {"notes": ["The gap of these bands, 0.38 eV, is well under HSE06's, 1.54, so their edges may be other states than the real ones, or have other shapes.", "The remaining notes are on the crystal's structure and ground state.", "The magnetic order is undecided, since the lowest states are too close to rank with confidence.", "By the formula's charges, its Os has four 5d electrons, and in an octahedron spin–orbit coupling usually leaves such an ion with no moment (J = 0). So the real crystal may well have no moments on Os, and no order of them. In our tests K₂OsBr₆ and Ba₂YIrO₆ kept their moments even with the coupling, though both are really non-magnetic (Warzanowski et al., doi:10.1103/PhysRevB.108.125120, 2023; and Hammerath et al., arXiv:1707.06027, 2017)."], "on_the_method": {"known_error": "We have no test on magnets or on bands as narrow as its electrons' and holes', whose masses depend strongly on the functional, and whose real carriers often hop as small polarons."}}, "run_times": {"this_property": ["r²SCAN+rVV10 single point with band energies, 5 runs (9 atoms, 192 k-points, spin-polarised): from 8 s (bands at 1 k-point) to 38 s (bands at 320 k-points) on 16 vCPUs (Intel Xeon), summing to 1.9 min.", "BoltzTraP2, band interpolation and Boltzmann transport (9 atoms, 3 bands, 102 irreducible k-points): 2 s on 4 vCPUs (AMD EPYC).", "Together these used 30 vCPU-minutes."]}}